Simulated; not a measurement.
{"formula": "Li3Pu2Br8", "space_group": "P-1", "property": "relaxed structure and formation energy", "method": {"name": "r²SCAN+rVV10", "program": "dft", "known_error": "On compounds of Pa to Cm in our tests, with or without rVV10, it missed over 50 measured formation enthalpies by 0.07 to 0.08 eV per atom and 147 volumes by 2.2% on average."}, "notes": ["A learned potential took the relaxation's first steps, and DFT finished it. No distortion of lower symmetry was looked for, except any that an order of spins or orbitals brings, so the crystal may be unstable against one.", "The values with spin–orbit coupling rest on a further run, with no atom moved and the spins started along c. All the others leave it out. With Pa to Cm we haven't tested the coupling's effect on the formation energy against measurement, and it can differ much between functionals and between programs.", "The hull is built from a list of measured and predicted phases of these elements, in the same method. Most of those were relaxed by a learned potential and then loosely by DFT, which in a few left the potential's cell as it was.", "In our tests the cohesive energies of Th to Cm missed by up to 1 eV per atom.", "The density takes Pu's mass number as 244.", "A label such as Li1 counts that element's sites, in the structure's order.", "The formation energy is relative to bcc Li, distorted δ-Pu (not its usual form, antiferromagnetic in r²SCAN+rVV10, unlike the real metal) and solid Br₂.", "Our list of phases has no other structure of this formula, so none was compared.", "A partly filled 5f shell has several states in r²SCAN, and a calculation can end in one that is up to 0.1 eV per atom above the lowest, with another gap and another ranking of the magnetic orders. An order of the 5f electrons can distort a crystal far more here than it really does: in our tests it strained a cubic one by 3.5%. In our tests, r²SCAN put plutonium's dihalides, Pu₂Cl₅ and Pu₂Br₅ 50 to 150 meV per atom below mixtures of the metal and the trihalide. That is doubtful, since a study of the phase diagram of Pu and PuCl₃ found no lower chloride (Los Alamos report LADC-5728).", "The moments on plutonium are the spins alone, without the orbital moment, which opposes the spin and is usually as large or larger. The real moments on plutonium, and their order, may be quite different, or they may vanish. With five 5f electrons plutonium's real moment is about 1 μB at most, and with six it is zero, so a larger spin here doesn't mean a larger real moment.", "Plutonium has no stable isotope, so this crystal is radioactive.", "With spin–orbit coupling a gap in r²SCAN+rVV10 is usually too narrow, so it needn't be nearer the real one than the gap without.", "r²SCAN+rVV10 can choose the wrong magnetic order, or give one to a crystal that really has none."], "caution": "Some of these results are doubtful; see the notes after them.", "values": {"formation_energy_eV_per_atom": -1.792, "energy_above_hull_meV_per_atom": 51, "cohesive_energy_eV_per_atom": 3.65, "band_gap_eV": 0.14, "gap_is_direct": true, "least_direct_gap_eV": 0.14, "density_g_per_cm3": 5.23, "volume_Å3_per_atom": 28.02, "magnetic_order": "ferromagnetic", "kind_of_order_is_decided_in_this_method": false, "net_moment_μB_per_formula_unit": 11.0, "formation_energy_with_spin_orbit_eV_per_atom": -1.752, "band_gap_with_spin_orbit_eV": 0.0, "dimensions_of_bonding": 3, "is_polar": false, "nearest_neighbours_Å": {"Li–Br": 2.65, "Pu–Br": 2.88}, "neighbours": {"Li1 and Li2": "6 Br at 2.65 to 2.81 Å [LiBr₆ octahedron, angles 86 to 96°]", "Pu": "6 Br at 2.88 to 3.03 Å [PuBr₆ trigonal prism]", "Br1 and Br2": "2 Li at 2.68 to 2.81 Å and 2 Pu at 2.96 to 3.03 Å", "Br3": "3 Li (1 at 2.69, 1 at 2.72 and 1 at 2.77 Å) and 1 Pu at 2.93 Å", "Br4": "2 Li at 2.65 and 2.67 Å and 1 Pu at 2.88 Å"}, "shortest_distances_of_other_pairs_Å": {"Li–Li": 3.75}, "lowest_mixture_of_other_formulas": [{"formula": "Pu2Br5", "space_group": "P2_1/m", "share_of_atoms": 0.538, "formation_energy_eV_per_atom": -1.935, "structure_is_by_analogy": true}, {"formula": "LiBr", "space_group": "Fm-3m", "share_of_atoms": 0.462, "formation_energy_eV_per_atom": -1.736, "structure_is_from": "the Materials Project"}], "energy_above_that_mixture_meV_per_atom": 51}, "structure": {"cell": {"a": 6.801, "b": 7.749, "c": 8.141, "alpha": 116.48, "beta": 106.25, "gamma": 90.46}, "sites": [["Li", "1a", 0, 0, 0], ["Li", "2i", 0.4966, 0.255, 0.9936], ["Pu", "2i", 0.1863, 0.7388, 0.4879], ["Br", "2i", 0.0851, 0.6425, 0.7739], ["Br", "2i", 0.0898, 0.1208, 0.7646], ["Br", "2i", 0.4078, 0.0964, 0.2139], ["Br", "2i", 0.4322, 0.6014, 0.231]], "relaxed_in": "r²SCAN+rVV10", "before_relaxation": {"source": "a calculated one from the Alexandria database", "space_group": "C2/m", "cell": {"a": 14.707, "b": 7.92, "c": 6.902, "beta": 108.51}, "sites": [["Li", "2a", 0, 0, 0], ["Li", "4h", 0, 0.256, 0.5], ["Pu", "4i", 0.2583, 0, 0.818], ["Br", "4i", 0.1085, 0, 0.4157], ["Br", "4i", 0.3886, 0, 0.5812], ["Br", "8j", 0.1179, 0.2383, 0.9129]]}}, "notes_on_the_results": {"notes": ["The crystal's relaxation began in space group C2/m with 13 atoms in the primitive cell, and didn't keep that symmetry.", "Through its 6 Br, Li1 shares edges with 4 Li and 2 Pu, and corners with 6 Pu. Through its 6 Br, Li2 shares edges with 4 Li and 2 Pu, and corners with 4 Pu. Through its 6 Br, Pu shares edges with 3 Li and 2 Pu, and corners with 7 Li.", "The magnetic order is undecided, since the lowest states are too close to rank with confidence.", "The band gap is direct, at the zone-boundary point k = (0.5, 0.5, −0.5). Both edges of the gap belong to the majority spin. The valence bands are as high at the zone-boundary point k = (0.5, 0, 0), to within 0.01 eV. r²SCAN puts the filled 5f levels of plutonium too high and the empty ones too low, so the real gap may be much wider than r²SCAN's, as it was by 1.5 to 2 eV in our tests of three dioxides. Here k is in the reciprocal axes of the conventional cell.", "With spin–orbit coupling any gap is at most 0.02 eV."]}, "run_times": {"relaxation_and_ground_state": ["The learned potential PET-OMat, first guess at the structure, which DFT may not use (13 atoms): 11 s on 4 vCPUs (AMD EPYC).", "r²SCAN+rVV10 single point (13 atoms, 30 k-points, spin-polarised): 3.5 min on 4 vCPUs (Intel Xeon).", "r²SCAN+rVV10 single point, 22 runs (spin-polarised): from 13 s (13 atoms, 60 k-points, light settings) to 12 min (26 atoms, 192 k-points) on 16 vCPUs, summing to 39 min.", "r²SCAN+rVV10 single point (26 atoms, 192 k-points, spin-polarised): 30 min on 32 vCPUs (Intel Xeon).", "r²SCAN+rVV10 relaxation, 2 runs (spin-polarised): 5.8 min (13 atoms, 120 k-points, 6 steps) and 30 min (26 atoms, 30 k-points, 12 steps) on 16 vCPUs (Intel Xeon).", "r²SCAN+rVV10 single point, with its SCF unconverged (26 atoms, 192 k-points, spin-polarised): 29 min on 16 vCPUs (Intel Xeon).", "r²SCAN+rVV10 single point with band energies, 3 runs (13 atoms, spin-polarised): from 4.1 min (36 k-points, bands at 19 k-points) to 9.7 min (120 k-points, bands at 205 k-points) on 16 vCPUs (Intel Xeon), summing to 22 min.", "r²SCAN+rVV10+SOC single point with band energies (13 atoms, 36 k-points, bands at 19 k-points): 15 min on 16 vCPUs (Intel Xeon).", "Together these used 54 vCPU-hours."]}}